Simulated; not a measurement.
{"formula": "K4Pa3USe8", "space_group": "R-3m", "property": "orbital make-up of the electronic states", "method": {"name": "r²SCAN+rVV10, with Löwdin's projections of the states", "program": "our DFT code", "known_error": "In our tests on 61 crystals, our DFT code and VASP agreed within 0.05 eV on a centre and 1 point on a share nine times in ten, but another choice of orbitals often changes a share by 10 to 60% of itself, and typically moves a centre by 0.1 eV, or by 0.3 for an early metal's d and 0.7 for a metal's p."}, "notes": ["Our DFT code projects the states on free atoms' orbitals, made orthogonal by Löwdin's method, and our own script averages over energy, so counts and shares are approximate.", "A shell's centre is the mean energy of the middle 80% of its filled states, over all its element's atoms, and its marks are the means around their 10% and 90% points. Its count includes its share of the bonds, so a formally empty shell has one too.", "Energies are from the Fermi level, and states are counted down to −12 eV, or −17 for K 3p, Pa 6d, U 6d and Se 4p. A shell may have gaps between its marks, so its centre is a mean and needn't be a level. Weight in a distant band can pull a mark far out, and the centre too.", "In reality the 5f states of Pa and U are much changed by spin–orbit coupling and by correlation, which are left out, so their figures are only a rough guide.", "Densities of states are of both spins, and are converged to about 5%, except beside narrow peaks and in dips. Those at the Fermi level are averaged over about 0.1 eV, so beside a steep edge they take in its tail.", "The empty d shell of K isn't projected on, though those of Ca, Sr and Ba are. So the other atoms' figures take in part of that weight, and can read up to about a fifth higher than they would beside one of those three.", "The rest of the states lies in shells that aren't named, such as most elements' outer s, or in no orbital, as between the atoms. Most metals' empty p shells aren't projected on, so their neighbours' counts and shares take in part of that weight.", "The d shells of Pa and U are wide enough to take in part of the neighbours' states, so their weight in the filled states and at the Fermi level can be too high.", "These states are calculated without spin–orbit coupling, which would split Se 4p.", "The remaining notes are on the crystal's structure and ground state.", "Few compounds of Pa have been made, so a missing competing phase is likelier than usual.", "A partly filled 5f shell has several states in r²SCAN, and a calculation can end in one that is up to 0.1 eV per atom above the lowest, with another gap and another ranking of the magnetic orders.", "The ground state's moments on protactinium and uranium are the spins alone, without the orbital moments that spin–orbit coupling brings. The real moments on protactinium and uranium, and their order, may be quite different, or they may vanish.", "r²SCAN puts the filled 5f levels of protactinium and uranium too high and the empty ones too low, which can close a gap.", "r²SCAN+rVV10 can give a metal moments that are too large, or that the real one lacks, and can choose the wrong order."], "caution": "The crystal's structure or ground state is in some doubt; see the notes after the results.", "values": {"filled_shells": {"K 3p": {"electrons_per_atom": 6.0, "centre_eV": -15.29, "lower_mark_eV": -15.4, "upper_mark_eV": -15.0}, "Pa 6d": {"electrons_per_atom": 2.5, "centre_eV": null, "lower_mark_eV": null, "upper_mark_eV": -0.4}, "Pa 5f": {"electrons_per_atom": 1.8, "centre_eV": -0.93, "lower_mark_eV": -3.6, "upper_mark_eV": -0.2}, "U 6d": {"electrons_per_atom": 2.2, "centre_eV": null, "lower_mark_eV": null, "upper_mark_eV": -1.1}, "U 5f": {"electrons_per_atom": 3.1, "centre_eV": -0.9, "lower_mark_eV": -2.7, "upper_mark_eV": -0.6}, "Se 4p": {"electrons_per_atom": 4.6, "centre_eV": -3.82, "lower_mark_eV": -4.9, "upper_mark_eV": -3.0}}, "states_at_the_fermi_level_per_eV_per_atom": 0.37, "mean_states_per_eV_per_atom_in_ranges_from_the_fermi_level": {"−1.5 to 0 eV": 0.37, "−0.3 to 0 eV": 0.71, "0 to 0.3 eV": 0.31, "0 to 1.5 eV": 1.36}, "shares_at_the_fermi_level_percent": {"Pa 5f": 53, "Pa 6d": 22, "U 6d": 10, "Se 4p": 6, "U 5f": 5, "the rest": 5}, "states_at_the_fermi_level_per_eV_per_atom_of_its_element": {"Pa 6d": 0.42, "Pa 5f": 1.03, "U 6d": 0.57, "U 5f": 0.31, "Se 4p": 0.041}}, "structure": {"cell": {"a": 8.33, "c": 23.249}, "sites": [["K", "3a", 0, 0, 0], ["K", "9e", 0.5, 0, 0], ["Pa", "9d", 0.5, 0, 0.5], ["U", "3b", 0, 0, 0.5], ["Se", "6c", 0, 0, 0.2392], ["Se", "18h", 0.1657, 0.8343, 0.0945]], "relaxed_in": "r²SCAN+rVV10", "starting_structure": "a calculated one from the Alexandria database"}, "ground_state": {"method": "r²SCAN+rVV10", "program": "our DFT code", "energy_above_hull_meV_per_atom": 19, "magnetic_order": "antiferromagnetic"}, "notes_on_the_results": {"notes": ["Part of Pa 6d lies far down, among the s bands, which pull its lower mark down to −12.4 eV, and can pull its centre too, which comes out at −4.39 eV, so neither is given as a value.", "Part of U 6d lies far down, among the s bands, which pull its lower mark down to −12.9 eV, and can pull its centre too, which comes out at −4.71 eV, so neither is given as a value.", "Within 1.5 eV of the Fermi level the density of states, per eV and atom and averaged over about 0.1 eV, is highest (3.34) at the upper end of that range. Unaveraged, it is under 0.002, as in a gap or a very light band, from about −2.68 to −0.87 eV.", "The remaining notes are on the crystal's structure and ground state.", "Spin–orbit coupling takes the ground state's density of states at the Fermi level from 0.37 to 0.54 per eV per atom. So large a change may come from a sharp peak, and is then unreliable."]}, "run_times": {"this_property": ["Our DFT code, r²SCAN+rVV10 single point with density of states (32 atoms, 5×5×5 k-mesh, 9×9×9 k-mesh for the density of states, spin-polarised): 14 min on 16 vCPUs (Intel Xeon)."]}}